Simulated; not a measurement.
{"formula": "Ag3MnS4", "space_group": "I-42m", "property": "magnetocrystalline anisotropy and orbital moments", "method": {"name": "r²SCAN with spin–orbit coupling, in the projected form, by second variation, summed by tetrahedra", "program": "dft", "known_error": "On 20 ferromagnetic metals in our tests, given their measured structures and orders, it had the measured easy direction for 16 and the anisotropy constant within a factor of two for 10, but another order can reverse its sign. r²SCAN has no unique form for spins that can tilt. On 60 random magnets with small cells, in the DFT code but with smearing, older PAW data and coarser k-meshes, the spin–orbit part in its multicollinear form, which we trust less, differed from the projected form's by a median of 21%, and had the other sign for 6. In the projected form, second variation came within 10% of self-consistent runs for 56 of the 58 of those that had both."}, "notes": ["The anisotropy is for 0 K, and includes the dipolar energy. We haven't tested the orbital moments against measurements.", "An element's sites are numbered as they come in the structure.", "The remaining notes are on the crystal's structure and ground state.", "Without a U, r²SCAN can turn an insulating sulfide or selenide with moments into a metal, as r²SCAN did GaV₄S₈ in our tests, though most such metals had no gap in HSE06 either.", "r²SCAN can give a metal moments that are too large, or that the real one lacks, and can choose the wrong order."], "values": {"anisotropy_constant_MJ_per_m3": 0.089, "anisotropy_energy_meV_per_magnetic_atom": 0.097, "easy_axis": "c", "direction_is_clear_of_the_k_point_error": true, "spin_magnetisation_T": 0.13, "orbital_moments_μB": {"spins along c": {"Ag1": 0.017, "Ag2": 0.012, "Mn": -0.004, "S": -0.003}, "spins along a": {"Ag1": 0.011, "Ag2": 0.014, "Mn": -0.002, "S": -0.002}}}, "structure": {"cell": {"a": 5.679, "c": 10.736}, "sites": [["Ag", "2a", 0, 0, 0], ["Ag", "4d", 0, 0.5, 0.25], ["Mn", "2b", 0, 0, 0.5], ["S", "8i", 0.2228, 0.2228, 0.3874]], "relaxed_in": "r²SCAN", "starting_structure": "a calculated one from the Alexandria database"}, "ground_state": {"method": "r²SCAN", "program": "dft", "energy_above_hull_meV_per_atom": 103, "magnetic_order": "ferromagnetic"}, "notes_on_the_results": {"notes": ["Spin–orbit coupling is added to the collinear state by second variation. In r²SCAN the spin moments within atomic spheres are Ag1 −0.07, Ag2 −0.07, Mn 2.51, S −0.11 μB.", "The easy axis is c. Spins at right angles to it, along a, cost 0.097 meV per magnetic atom more, so K = 0.089 MJ/m³, to within about 0.011 from the k-points and how they are summed.", "In meV per magnetic atom, the energy along a less that along c is made of +0.082 from spin–orbit coupling in second variation with smearing, +0.016 from removing the smearing and −0.001 from the dipolar fields between the atoms (without a sample's shape). Half the change in each element's spin–orbit energy is Ag +0.003, Mn +0.067, S +0.008. That splits what two elements cause together equally between them, and would add up to the first part if second order were exact.", "Orbital moments are means over a site's atoms, projected on orthogonalised (Löwdin) atomic orbitals, in second variation, and positive where parallel to the atom's spin.", "The anisotropy field 2|K|/M would be 1.67 T and the hardness 2.49, but no field, magnetic hardness or energy product is given as a value where μ₀M is under 0.2 T.", "The dipolar part is summed over the spin density of the run without spin–orbit coupling. It leaves out each atom's field on itself, taking an atom to be all the points that lie nearest to it. With touching spheres as the atoms, it would be +0.000 meV per magnetic atom, in place of −0.001.", "In its projected form, r²SCAN sees the spin density only along the direction that is being tested, so a tilt of the spins away from that direction has no exchange field.", "The finest k-mesh has 6,615 points. The directions' energies are summed on it by tetrahedra, which have no smearing but converge more slowly with the k-mesh. The density, the spin and orbital moments and the elements' shares have a Gaussian smearing of 0.1 eV. The PAW data and the cutoff, of 528 eV, are the defaults of the DFT code."]}, "run_times": {"this_property": ["r²SCAN single point (8 atoms, 245 k-points, spin-polarised): 18 s on 4 vCPUs (Intel Xeon).", "NumPy and SciPy, dipolar sum over the spin density: 4 s on 4 vCPUs (Intel Xeon).", "r²SCAN single point with force-theorem magnetic anisotropy, continued from the converged state, 2 runs (8 atoms, 245 k-points, spin-polarised): 2.2 min (1,960-point k-mesh for the non-self-consistent bands) and 4.5 min (6,615-point k-mesh for the non-self-consistent bands) on 4 vCPUs (Intel Xeon).", "Together these used 28 vCPU-minutes."]}}